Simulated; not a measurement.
{"formula": "La2CoNiC", "space_group": "P4/mmm", "property": "plasma frequency and Fermi velocity", "method": {"name": "r²SCAN", "program": "The DFT code and BoltzTraP2 26.3.1", "known_error": "In our tests on 28 metals, its plasma frequencies missed the measured ones by 13% in the median and were mostly too high, most of all in the magnets Fe and FeSn, at 1.7 and 2.6 times the measured."}, "notes": ["BoltzTraP2 interpolated the bands from 655 irreducible k-points. The sums over the Fermi surface are at 300 K, without spin–orbit coupling. The plasma frequency is Drude's, unscreened. All electrons are taken to have one mean free path λ, which isn't calculated. Correlations that make electrons heavier are left out.", "These are the figures of the magnetic order that is given, and can change much with that order.", "The remaining notes are on the crystal's structure and ground state.", "r²SCAN puts the magnetic metals Cr, Fe and Co too low in energy beside many of their compounds, so one that has been made can seem unstable, most of all where that element is among its competing phases.", "r²SCAN can give a metal moments that are too large, or that the real one lacks, and can choose the wrong order."], "structure": {"cell": {"a": 5.271, "c": 3.6}, "sites": [["La", "2e", 0, 0.5, 0.5], ["Co", "1a", 0, 0, 0], ["Ni", "1c", 0.5, 0.5, 0], ["C", "1b", 0, 0, 0.5]], "relaxed_in": "r²SCAN", "starting_structure": "a calculated one from the Alexandria database"}, "values": {"plasma_frequency_eV": 3.06, "rms_fermi_velocity_1e5_m_per_s": 3.81, "resistivity_times_mean_free_path_1e-16_ohm_m2": 21.4, "lowest_plasma_frequency_eV": 2.77, "highest_plasma_frequency_eV": 3.19, "resistivity_times_mean_free_path_along_best_axis_1e-16_ohm_m2": 19.2, "resistivity_times_mean_free_path_along_worst_axis_1e-16_ohm_m2": 27.7}, "ground_state": {"method": "r²SCAN", "program": "dft", "energy_above_hull_meV_per_atom": 98, "magnetic_order": "antiferromagnetic"}, "notes_on_the_results": {"notes": ["The plasma frequency is 3.19 eV in the ab plane and 2.77 along c, with a root mean square of 3.06. On their own k-mesh, these sums have 0.49 states per eV and atom at the Fermi level.", "The resistivity times λ is 19.2 × 10⁻¹⁶ Ω m² in the ab plane and 27.7 along c, with a harmonic mean of 21.4."]}, "run_times": {"this_property": ["r²SCAN single point with band energies, 7 runs (10 atoms, 490 k-points, spin-polarised): from 13 s (bands at 275 k-points) to 66 s (bands at 655 k-points) on 16 vCPUs (AMD EPYC), summing to 3.3 min.", "BoltzTraP2, band interpolation and Boltzmann transport, 4 runs (10 atoms, 12 bands): from 3 s (50 irreducible k-points) to 7 s (655 irreducible k-points) on 4 vCPUs (AMD EPYC), summing to 20 s.", "Together these used 55 vCPU-minutes."]}}